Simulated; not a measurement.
{"formula": "Na3PaPu2N6", "space_group": "C2/m", "property": "effective masses", "method": {"name": "r²SCAN without spin–orbit coupling or phonons, as the bare bands' conductivity masses, averaged over each edge's carriers at 300 K", "program": "The DFT code and BoltzTraP2 26.3.1", "known_error": "We have no test on magnets or on f bands, whose masses depend strongly on the functional."}, "notes": ["A carrier's mass is the harmonic mean over directions.", "The distance to the next band is the least at one k-point, among the states within 0.1 eV of the edge.", "The moments are held in their order, which a real crystal may have lost at 300 K. Another order, even of nearly the same energy, can halve or double a heavy mass.", "Values are capped at 50 mₑ. A heavier mass is only rough, and the interpolation's noise can make it far too light.", "In reality an actinide's 5f bands are much changed by spin–orbit coupling and by correlation, which are left out, so the figures for any edge that is made of them are only a rough guide.", "The remaining notes are on the crystal's structure and ground state.", "Few compounds of Pa have been made, so a missing competing phase is likelier than usual.", "A partly filled 5f shell has several states in r²SCAN, and a calculation can end in one that is up to 0.1 eV per atom above the lowest, with another gap and another ranking of the magnetic orders.", "r²SCAN puts the filled 5f levels of plutonium too high and the empty ones too low, so the real gap may be much wider than r²SCAN's.", "With spin–orbit coupling a gap in r²SCAN is usually too narrow, so it needn't be nearer the real one than the gap without.", "r²SCAN can choose the wrong magnetic order, or give one to a crystal that really has none."], "caution": "Some of these results are doubtful; see the notes after them.", "structure": {"cell": {"a": 15.289, "b": 3.485, "c": 6.893, "beta": 101.91}, "sites": [["Na", "2a", 0, 0, 0], ["Na", "4i", 0.3315, 0, 0.6672], ["Pa", "2c", 0, 0, 0.5], ["Pu", "4i", 0.3322, 0, 0.1646], ["N", "4i", 0.1551, 0, 0.6252], ["N", "4i", 0.1806, 0, 0.0447], ["N", "4i", 0.4856, 0, 0.2847]], "relaxed_in": "r²SCAN", "starting_structure": "a calculated one from the Alexandria database"}, "values": {"electron_mass_mₑ": 0.54, "electron_masses_by_direction_mₑ": {"along b": 0.18, "along c": "over 50", "normal to the bc plane": "over 50"}, "electron_density_of_states_mass_mₑ": 4.5, "effective_density_of_conduction_states_at_300_K_per_cm3": 2.4e+20, "distance_to_the_next_conduction_band_of_its_spin_eV": 0.38, "hole_mass_mₑ": 1.7, "hole_masses_by_direction_mₑ": {"along b": 0.58, "at 5° from the normal to the ab plane": 24, "at 5° from a": "over 50"}, "hole_density_of_states_mass_mₑ": 7.3, "effective_density_of_valence_states_at_300_K_per_cm3": 4.9e+20, "distance_to_the_next_valence_band_of_its_spin_eV": 0.0}, "ground_state": {"method": "r²SCAN", "program": "dft", "energy_above_hull_meV_per_atom": 12, "magnetic_order": "antiferromagnetic", "kind_of_order_is_decided_in_this_method": false}, "notes_on_the_results": {"notes": ["Spin–orbit coupling, which is left out, takes much of r²SCAN's gap, so the real masses may be far from these, and even several times lighter.", "Electrons: 0.18 mₑ along b, 56 along c and 890 normal to the bc plane, with a harmonic mean of 0.54. Their density-of-states mass, with all bands and valleys, is 4.55 mₑ. At the edge's own wavevector, the next band of its spin lies 0.47 eV higher. Among the states within 0.1 eV of the edge, that vertical distance falls to about 0.38 eV.", "Holes: 0.58 mₑ along b, 24.1 at 5° from the normal to the ab plane and over 90 at 5° from a, with a harmonic mean of 1.69. Their density-of-states mass, with all bands and valleys, is 7.27 mₑ. At the edge's own wavevector, the next band of its spin lies 0.07 eV lower. Among the states within 0.1 eV of the edge, that vertical distance falls to zero.", "HSE06 puts a band edge in another valley, so the masses may differ from these.", "The gap of these bands, 0.10 eV, is well under HSE06's, 1.37, so a light band's mass is probably too light.", "The magnetic cell is twice as large as the crystal's primitive cell. That folds the bands, so the next band can be the same one, brought from another wavevector.", "The remaining notes are on the crystal's structure and ground state.", "The ground state's moments on plutonium are the spins alone, without the orbital moments that spin–orbit coupling brings. The real moments on plutonium, and their order, may be quite different, or they may vanish.", "The magnetic order is undecided, since the lowest states are too close to rank with confidence."]}, "run_times": {"this_property": ["r²SCAN single point with band energies, 7 runs (24 atoms, 294 k-points, spin-polarised): from 4.1 min (bands at 46 k-points) to 10 min (bands at 320 k-points) on 16 vCPUs (Intel Xeon), summing to 46 min.", "BoltzTraP2, band interpolation and Boltzmann transport (24 atoms, 12 bands, 799 irreducible k-points): 33 s on 4 vCPUs (AMD EPYC).", "Together these used 12 vCPU-hours."]}}